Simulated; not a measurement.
{"formula": "Y2Co2Ga", "space_group": "Cmmm", "property": "magnetic ground state among collinear orders", "method": {"name": "r²SCAN", "program": "dft", "known_error": "On metals of V to Ni other than oxides and halides in our tests, it told rightly whether a magnet has a net moment or is an antiferromagnet in 82 of 96, made strong magnets' net moments 14% too large on average, and gave moments to 13 of 22 that have no magnetic order. Its competing phases and elements may have used any of our builds. Put on one zero, their energies agreed within 0.13 meV per atom in nine of ten, but about one magnetic run in fifty ended in another state."}, "notes": ["The moments are spins alone, and a site's is that within a sphere whose radius is about 0.4 of its atom's shortest bond.", "r²SCAN puts the magnetic metals Cr, Fe and Co too low in energy beside many of their compounds, so one that has been made can seem unstable, most of all where that element is among its competing phases.", "Plain r²SCAN's moments in the antiferromagnetic metals that we tested were about right where the measured ones are large, but 1 to 2 μB too high where those are about 2 μB or less. Plain r²SCAN also gives moments, small or large, to many metals that have no magnetic order."], "caution": "Some of these results are doubtful; see the notes after them.", "structure": {"cell": {"a": 3.755, "b": 13.239, "c": 3.934}, "sites": [["Y", "4i", 0, 0.1296, 0], ["Co", "4j", 0, 0.2945, 0.5], ["Ga", "2c", 0.5, 0, 0.5]], "relaxed_in": "r²SCAN", "starting_structure": "a calculated one from the Alexandria database"}, "values": {"magnetic_order": "antiferromagnetic", "kind_of_order_is_decided_in_this_method": true, "net_moment_μB_per_formula_unit": 0.0, "site_moments_μB": {"Co": [1.53, -1.53]}, "list_of_orders": [{"order": "the ground state's order (spins opposed in none of the Co–Co pairs at 2.22 Å, all at 3.89 Å, all at 5.41 Å and none at 5.45 Å)", "energy_meV_per_magnetic_atom": -38}, {"order": "spins opposed in none of the Co–Co pairs at 2.22 Å, all at 3.89 Å, all at 5.41 Å and all at 5.45 Å", "energy_meV_per_magnetic_atom": -8.8}, {"order": "parallel spins", "energy_meV_per_magnetic_atom": 0}, {"order": "spins opposed in none of the Co–Co pairs at 2.22 Å, none at 3.89 Å, none at 5.41 Å and all at 5.45 Å", "energy_meV_per_magnetic_atom": 24}, {"order": "spins opposed in all of the Co–Co pairs at 2.22 Å, none at 3.89 Å, none at 5.41 Å and none at 5.45 Å (0.8 μB on Co)", "energy_meV_per_magnetic_atom": 192}]}, "ground_state": {"method": "r²SCAN", "program": "dft", "energy_above_hull_meV_per_atom": 76}, "notes_on_the_results": {"notes": ["By their coarse meshes of k-points, the list's energies can be several meV off.", "Another structure of this formula, one from the Materials Project in space group Immm, lies 5 meV per atom below the crystal.", "Spins are parallel out to 3.76 Å, and opposed in all of the Co–Co pairs at 3.93 Å and in all at 4.52 Å. The spins form alternating (001) layers, 3.9 Å apart.", "This is the lowest state found from 13 collinear starts. The list's distances and energies, per Co, are from rougher runs with fewer k-points, on the structure relaxed from parallel spins. With the two compared states relaxed and with the full k-points, this state lies 39 meV per Co below parallel spins. The list leaves out further states, from +142 up."]}}